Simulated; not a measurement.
{"formula": "Hg2SO4", "space_group": "P2/c", "property": "electric field gradients and quadrupole couplings", "method": {"name": "r²SCAN+rVV10", "program": "dft", "known_error": "These runs use's own PAW data, which differ from the ground state's."}, "notes": ["The gradients are for atoms at rest. Vzz is the tensor's principal value of largest size. A coupling is the size of eQVzz/h, for the isotope's tabulated quadrupole moment Q (Stone, IAEA, INDC(NDS)-0833, 2021). A site's number counts its element's sites in the structure's order.", "Spin–orbit coupling is left out, which can move the gradients at and beside Hg. In our tests it moved some heavy elements' by next to nothing, and Bi's in Bi₂Se₃ by over half.", "We haven't compared a gradient at Hg with measurement, so the known error doesn't cover it.", "The remaining notes are on the crystal's structure and ground state.", "The gap in r²SCAN+rVV10 is typically 20 to 30% too narrow, by our tests."], "caution": "Some of these results are doubtful; see the notes after them.", "structure": {"cell": {"a": 6.309, "b": 4.366, "c": 8.332, "beta": 92.38}, "sites": [["Hg", "4g", 0.3089, 0.061, 0.0267], ["S", "2e", 0, 0.4402, 0.25], ["O", "4g", 0.0025, 0.2343, 0.1043], ["O", "4g", 0.1961, 0.3811, 0.7595]], "relaxed_in": "r²SCAN+rVV10", "starting_structure": "a measured one from the Crystallography Open Database"}, "values": {"sites": {"Hg": {"Vzz_1e21_V_per_m2": -46.3, "asymmetry": 0.08, "Vzz_axis": "towards a neighbouring O", "isotope": "201Hg", "quadrupole_coupling_size_MHz": 433, "highest_NQR_line_MHz": 217}, "S": {"Vzz_1e21_V_per_m2": -2.88, "asymmetry": 0.83, "isotope": "33S", "quadrupole_coupling_size_MHz": 4.83, "highest_NQR_line_MHz": 2.68}, "O1": {"Vzz_1e21_V_per_m2": 13.2, "asymmetry": 0.65, "isotope": "17O", "quadrupole_coupling_size_MHz": 8.19, "highest_NQR_line_MHz": 2.3}, "O2": {"Vzz_1e21_V_per_m2": 12.7, "asymmetry": 0.08, "isotope": "17O", "quadrupole_coupling_size_MHz": 7.85, "highest_NQR_line_MHz": 2.35}}}, "ground_state": {"method": "r²SCAN+rVV10", "program": "dft", "energy_above_hull_meV_per_atom": 0, "magnetic_order": "none"}, "notes_on_the_results": {"notes": ["Among the atoms of Hg, Vzz lies along 2 different directions.", "Where the asymmetry is near 1, Vzz's sign and axis say little."]}, "run_times": {"this_property": ["r²SCAN+rVV10 single point with electric field gradients (14 atoms, 180 k-points): 58 s on 4 vCPUs (Intel Xeon)."]}}